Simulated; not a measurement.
{"formula": "CaAg2In4", "space_group": "Pnma", "property": "Bader charges", "method": {"name": "r²SCAN, with Bader's analysis of the density", "program": "our DFT code", "known_error": "In our tests on over 100 crystals, our DFT code's and VASP's mean charges of an element differed by 0.01 e in the median, and by about 0.3 e at most, in perchlorates, where our DFT code's match a calculation with all the electrons."}, "notes": ["Sites are numbered by element in the order of the structure's list, and are given only where an element's atoms differ by 0.05 e or more.", "A Bader charge is not an oxidation state: in a salt it's usually smaller, and in an alloy it also counts how the atoms share the space.", "Our own script averages the atoms' charges, and gives any maximum of the density on a bond between two like atoms of a non-metal or metalloid to those atoms.", "Electrons between the atoms, as in an electride, count as an atom's unless the density has a maximum there."], "structure": {"cell": {"a": 18.216, "b": 4.632, "c": 7.817}, "sites": [["Ca", "4c", 0.146, 0.25, 0.0619], ["Ag", "4c", 0.2167, 0.25, 0.5659], ["Ag", "4c", 0.4606, 0.25, 0.7494], ["In", "4c", 0.0617, 0.25, 0.4718], ["In", "4c", 0.3119, 0.25, 0.2662], ["In", "4c", 0.3125, 0.25, 0.8635], ["In", "4c", 0.466, 0.25, 0.3799]], "relaxed_in": "r²SCAN", "starting_structure": "a calculated one from the Alexandria database"}, "values": {"mean_charges_e": {"Ca": 1.38, "Ag": -0.67, "In": -0.01}, "charges_of_unlike_sites_e": {"In1": 0.23, "In2": -0.12, "In3": -0.04, "In4": -0.12}, "mean_basin_volumes_Å3": {"Ca": 15.1, "Ag": 23.6, "In": 25.7}}, "ground_state": {"method": "r²SCAN", "program": "our DFT code", "energy_above_hull_meV_per_atom": 11, "magnetic_order": "none"}, "run_times": {"this_property": ["Our DFT code, r²SCAN single point with Bader charges (28 atoms, 140 k-points): 50 s on 16 vCPUs (Intel Xeon)."]}}